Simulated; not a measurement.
{"formula": "K2HgZnF6", "space_group": "Fm-3m", "property": "refractive index and optical absorption", "method": {"name": "r²SCAN by independent particles, moved to HSE06's gap, without excitons, local fields, phonons or spin–orbit coupling", "program": "dft", "known_error": "In our tests on 54 crystals with direct gaps over 1.2 eV, it missed the refractive index measured below the gap by 3% on average, while Abbe numbers were about a quarter too high, and absorption near the edge was often only half the measured."}, "notes": ["If p, d or f levels of Hg form a band edge, spin–orbit coupling mixes them, which can brighten a weak or forbidden transition, though not one that parity forbids.", "The onsets share the error of HSE06's gap. In our tests on 31 oxides and halides of Zn, Cd, Ga, In, Ge, Sn or Sb, HSE06's gap was nearly always narrower than the measured one, by 0.55 eV on average.", "The remaining notes are on the crystal's structure and ground state.", "The gap of a halide in r²SCAN is typically 25 to 35% too narrow, by our tests."], "caution": "Some of these results are doubtful; see the notes after them.", "values": {"refractive_index_at_long_wavelengths": 1.54, "electronic_permittivity": 2.36, "refractive_index_at_589_nm": 1.55, "abbe_number": 46, "onset_of_direct_absorption_at_1_per_μm_eV": 5.15, "onset_above_band_gap_eV": 1.43, "onset_of_direct_absorption_at_10_per_μm_eV": 6.11, "direct_absorption_at_589_nm_per_μm": 0, "efficiency_of_an_ideal_solar_cell_0.5_μm_thick_by_direct_absorption_percent": 0.0}, "structure": {"cell": {"a": 8.548}, "sites": [["K", "8c", 0.25, 0.25, 0.25], ["Hg", "4a", 0, 0, 0], ["Zn", "4b", 0.5, 0.5, 0.5], ["F", "24e", 0.2654, 0, 0]], "relaxed_in": "r²SCAN", "starting_structure": "a calculated one from the Alexandria database"}, "ground_state": {"method": "r²SCAN", "program": "dft", "energy_above_hull_meV_per_atom": 25, "magnetic_order": "none"}, "notes_on_the_results": {"notes": ["Every transition is moved up by 1.46 eV, which makes the least direct gap 3.72 eV, as in HSE06. That is also its band gap.", "The transition across r²SCAN's least direct gap, at Γ, is forbidden or nearly so: its Kane energy 2|p|²/m is under 0.01 eV. The first transition at that point whose mean Kane energy is 1 eV or more lies 2.41 eV higher.", "Direct absorption that is under 1 per μm, but can still matter in a thick piece, begins at the least direct gap of 3.72 eV.", "Up to 11 eV, the mean ε₂, smoothed by 0.1 eV, has peaks of 3.3 at 6.4 eV and 1.2 at 10.0 eV.", "Spin–orbit coupling, which is left out, narrows the least direct gap by 0.07 eV, and may move the onsets by as much."]}, "run_times": {"this_property": ["HSE06 single point (10 atoms, 4×4×4 k-mesh): 10 s on 16 vCPUs (Intel Xeon).", "r²SCAN single point with independent-particle optics (10 atoms, 5×5×5 k-mesh, 79 bands, k·p interpolation between the k-points): 21 s on 4 vCPUs (Intel Xeon).", "r²SCAN single point with independent-particle optics (10 atoms, 5×5×5 k-mesh, 1 k-point for the optics, 16 empty bands): 7 s on 4 vCPUs (Intel Xeon).", "Together these used 4.5 vCPU-minutes."]}}